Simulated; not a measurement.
{"film": "Ru", "face": "Ru(10-15)", "precursor": "Ru(dmbd)(CO)3", "co_reactants": ["O2"], "abbreviations": {"dmbd": "2,3-dimethylbutadiene, C6H10"}, "about": "A calculated cycle of thermal atomic layer deposition (ALD), in growth on one face of the film itself, so it says nothing of nucleation on another material. Its values are calculated, and use a measurement only where they say so. The precursor and the process may never have been tried, and volatility wasn't calculated. * marks an adsorbed species, (g) a gas and (s) a solid. Formulas show which atoms are joined, and no multiple bonds.", "caveat": "In rev-vdW-DF2's tests of this slab with Cl, CO and an adatom, a finer k-mesh than the energies' moved an energy of adsorption by up to 0.01 eV (0.6%), a wider cell (where the site was the same) by 0.01 eV (0.6%), and more held layers by 0.13 eV (7.0%), where the percentages are of those energies' mean size.", "series": ["Thermal ALD on Ru(10-15) with O2, in which the metal's precursor changes", "Thermal ALD on Ru(10-15) from Ru(dmbd)(CO)3, in which the co-reactant changes", "Thermal ALD from Ru(dmbd)(CO)3 and O2, in which the film or its face changes"], "conditions": "Ru(dmbd)(CO)3 at 10 Pa for 2 s, then O2 at 100 Pa for 10 s, each followed by 5 s in vacuum.", "method": {"slab": "The slab was cut from the crystal at rev-vdW-DF2's lattice (a = 2.711, c = 4.276 Å), and is 7.2 Å thick, with its lowest 50% of atoms held. It has narrow (0001) terraces, between steps of both close-packed sorts.", "dft": "Plane-wave PAW DFT in our DFT code. Each adsorbed fragment and each step was calculated alone on a slab about 11 to 14 Å wide. Learned potentials proposed poses and paths, and rev-vdW-DF2 gave the structures and the adsorbates' harmonic vibrations. r²SCAN+rVV10, optB88-vdW and RPBE are single points on those. optB88-vdW is close kin to rev-vdW-DF2, so their agreement shows little. RPBE has no dispersion, and can leave a molecule unbound on those structures, which acts as a false barrier to its landing, so its kinetics means little for bulky precursors.", "network": "The steps were listed by rule: the loss of each ligand, the scissions of small fragments, chosen transfers of H and of ligands, and the ways to volatile products. A step outside that list may be faster. A metal complex or silane that any of our cycles doses is taken only in the pose in which it lands, even where a step makes it on the face. Some have a form that is lower by 0.2 to about 2 eV, so such a step can be far too slow. A larger ligand breaks down only by the one or two routes that a rough search with the learned potential PET-MAD found easiest, and takes H in one order. That choice matters: for one Ru precursor, adding other cycles' carbon fragments cut the growth 7 to 600 times, and the precursor's own deposition thousands of times.", "rates": "Harmonic transition-state theory, on the adsorbates' own modes less a saddle's lowest, with those under 50 cm⁻¹ raised to that, and ideal gases with their full entropy. There's no tunnelling, and equivalent paths count once. Diffusion and a molecule's landing in its adsorbed state are assumed to have no barrier. An atom joins or leaves a solid, with no barrier, as a bare adatom. On a flat face a lone one usually lies well above the solid, so the last ligand may leave more easily at a real step or island. A metal atom can also do so with one of the face's O, as at a kink, and in a further run with one halogen. Either can give etching, which may or may not be real. Where DFT's layers of a compound film's own elements, or of Al or Zn, gather into islands, atoms also pass straight between those and the solids, which can speed etching as well as growth, though a step's values are a lone adatom's. Other atoms first have to leave theirs.", "simulation": "Our own mean-field rate equations, with 15 sites a nm² and nothing fitted to measurements, ran from the clean face for up to 100 cycles. Residues can go on building up for thousands, so even a growth that isn't marked as still changing may later fall, or stop. By-products never return, one with a metal, Si or B but no C or H leaves no faster than its vapour pressure in that functional allows (where it isn't also a reactant, and the calculated solids and 100 Pa of O2 can make it up; RPBE's is often many powers of ten above the others', and can give false etching), and the face keeps its structure. In a cycle, residues stay on top and block the face, and a solid that their chemical potentials favour is only noted. The precursor was also run by itself, on the steps that all its cycles on this face share, and once more with its metal's carbides, nitrides, oxides and phosphides free to grow and one atomic layer of the film within reach. Any carbon of its own can also become graphite, with no barrier, in a third such run, and in no other. In those three its own O, and its N except on a nitride, are crowded as its other fragments are. No other solid has a surface of its own, so the model can miss the growth of an oxide that ends a real window. The cycles ended sooner only where they repeated exactly, or were very slow to integrate. Any others are marked as still changing if their deposit varied by over 5% plus 0.005 atoms a nm² in the last 30, unless they swing. A swing's mean can depend on the time steps. Bare foreign adatoms that are under 1e-20 a site name no solid, unless the face also holds islands of them, or bare carbon chains.", "crowding": "A fragment's binding weakens as in DFT's layers of it, or of one with the same two or more atoms other than H, and steeply beyond the densest, which a small cell can make too sharp for a large ligand. Any other, and NH3, is raised by the layer's spreading pressure times its van der Waals footprint, and if it's volatile by at most its binding. Any attraction in DFT's layers is left out, unless single atoms gather into islands. A gas with a calculated vapour pressure counts as volatile above 1e-4 Pa, a sharp switch that can itself start or stop the growth. Only this cycle's own layers lend their curves, so another cycle on this face may crowd the same fragment differently. A molecule that may lie on top of the layer takes almost no room, so one that evaporates slowly can pile up past a layer. A metal complex's saddle is raised as its reactants are, and any other by the mean of its two sides. There are no hydrogen bonds between unlike species, so NH3 and H2O are hindered too much. In 5678 of our rev-vdW-DF2 calculations of a fragment or a saddle in a layer of another, made after this rule was chosen, the mean rise was 0.52 eV, and 0.80 eV by this rule, whose mean error was 0.50 eV (77% of the rises' mean size). 40% of those layers were of O, CO, Cl or F, and 75% on pure metals. A full layer can jam, since a step's products need their whole size in it, which can give a false lack of growth. Growth can be very sensitive to those sizes: making one residue 7% smaller cut one cycle's a hundredfold, and giving fragments that differ only in H their own sizes, in place of one, moved some onsets by over 200 K, in several functionals alike. The model also assumes that H crowds only H, that bare metal atoms crowd only each other, that a co-reactant's own O, N, halogen, Si, B, Al or Zn species crowd only each other (but for O beside a halide or oxide precursor), and that all the rest crowd each other. In DFT's layers those groups do crowd each other. The assumption stands in for a real layer's defects and for reactions on top of it, so the groups' amounts can add up to more than a real face holds. One further run has a single group. Where a layer was calculated in two cells, and its lone fragment binds more strongly in the wider one than in the narrower, that gain is left out, as is any smaller repulsion. Here an adsorbed metal atom with two or more O and nothing else is crowded as those O are, since by its footprint it would take the place of a layer of O. DFT's few cells of such oxides among O crowd them less than that, so their escape may be underestimated."}, "checks_against_measurements": ["This model missed our pass mark against published processes (70% of each outcome right, and temperatures within 50 K, better than guessing their median and 75% in order). So did an earlier version, whose cases guided its changes. It ran at its own doses, on flat faces, and is fitted to no case, but wasn't built blind to any. Growth counted, self-limited or not, at any temperature that the paper tried, unless one foreign solid stayed favoured. The figures are rev-vdW-DF2's. Its new cases are too few for a pass. Of 6 processes that grew the metal, it grew it in 3, but all of those are just old cases with one more dose. In 6 that grew an oxide or a nitride, it grew no metal, but nothing else either. For 7 precursors, its temperatures of decomposition were a mean 219 K from the published ones (42% of the absolute temperature; +162 K with its sign), or 120 K (23%; +40 K) if their carbon can become graphite, against 85 K for guessing their median. Many of the published ones are only upper bounds, and one is disputed. On the old cases, which are no test of the changes, it grew the metal in 19 of the 24 that did (RPBE in 4, and rev-vdW-DF2 in 2 if every adsorbate crowds every other), and wrongly in 3 of the 11 that didn't. It was off by 78 K (16%; +58 K) in 18 lowest reported temperatures of growth, against 47 K for guessing, and by 267 K (50%; +255 K) in 8 of decomposition, or 126 K (24%; +37 K) with graphite, against 86 K. Temperatures outside 50 to 650 °C count as those ends, and without graphite 9 of the 15 precursors didn't decompose below 650 °C. Most of the processes that grew the metal burn the ligands of Ru, Rh or Ir, and none confirms the model's growth from a chloride, or of a silicide or an aluminide.", "Against the tabulated enthalpies of 26 whole reactions of 12 precursors (halides, carbonyls and RuO₄), for each molecule of precursor, the mean absolute error was 1.57 eV (47% of the mean size) in rev-vdW-DF2, 1.59 (47%) in r²SCAN+rVV10, 1.94 (57%) in optB88-vdW and 1.76 (52%) in RPBE. Every one was too far uphill in every method, so the methods' spread doesn't show this error. VASP repeated three of them in all but RPBE, and was a further 0.05 to 0.36 eV uphill (2% to 13% of the error). In rev-vdW-DF2, 93 differences between them of over 0.3 eV (5.1 on average) were 15% off, and 95% had the right sign. So rev-vdW-DF2 missed our pass mark (0.5 eV and 15%). For 3 that burn two precursors' ligands, the mean absolute error was 5.53 eV (8.9% of the mean size) in rev-vdW-DF2, 4.46 (7.1%) in r²SCAN+rVV10, 5.67 (9.1%) in optB88-vdW and 4.88 (7.8%) in RPBE. So rev-vdW-DF2 missed our pass mark (the same).", "Against 15 barriers of small molecules on Ru, Rh, Ir and NiAl, derived from measurements (three are those of functionals that match molecular beams, one of them RPBE), the mean absolute error was 0.41 eV (46% of the mean size) in rev-vdW-DF2, 0.50 (55%) in r²SCAN+rVV10, 0.35 (39%) in optB88-vdW and 0.16 (18%) in RPBE. On average rev-vdW-DF2 put the 7 from the gas 0.56 eV (77%) too low, the 5 splittings on the surface 0.29 eV (31%) too low and the 3 recombinations 0.28 eV (22%) too high. In rev-vdW-DF2, 29 differences between them of over 0.2 eV (0.87 on average) were 58% off, and 86% had the right sign. So rev-vdW-DF2 missed our pass mark (0.2 eV and 25%, with differences under 50% off and 85% right in sign). RPBE met it. Trends between faces are barely tested. No measured case had a halogen, a precursor or a large ligand, or was on Mo or a silicide.", "Against 9 binding energies of H, O and small molecules on Ru, Rh and Ir, derived from measurements, the mean absolute error was 0.33 eV (29% of the mean size) in rev-vdW-DF2, 0.49 (43%) in r²SCAN+rVV10, 0.33 (29%) in optB88-vdW and 0.29 (25%) in RPBE. In rev-vdW-DF2, all of them were too strong. RPBE's error is mostly that of NH₃ and two alkanes, which it binds too weakly or not at all. In rev-vdW-DF2, 7 differences between them of over 0.2 eV (0.61 on average) were 25% off, and 100% had the right sign. So rev-vdW-DF2 missed our pass mark (0.2 eV and 25%, with differences under 50% off and 85% right in sign). Trends between faces are barely tested. No measured case had a halogen, a precursor or a large ligand, or was on Mo or a compound."], "this_network": {"fragments": 87, "steps": {"with a saddle": 159, "with no saddle on their lowest proposed path": 2, "with an estimated top": 2}, "layers": 11}, "how_steps_are_given": "Each functional's list is the reaction energy and the barrier (electronic, in eV), and log10 of the rate constant per second at 200, 300 and 400 °C. All are for the bare face, and count from reactants that lie apart, so crowding changes them. A rate is the constant times each reactant's coverage, and a landing's is for one site at its dose's pressure. The bonds and the prefactor are rev-vdW-DF2's, and the prefactor goes with the electronic barrier at 300 °C. The lists of fastest steps rank only scissions, chosen transfers and desorption, and not additions or most other reverse steps, which may be faster.", "cycle": {"simulation": "rev-vdW-DF2's at 300 °C", "outcome": "self-limited growth", "its last cycle's balance for each Ru atom, to two figures, without traces but with side reactions, which an endless supply of gas can make huge": "Ru(dmbd)(CO)3(g) + 5.1 O2(g) → Ru(s) + 0.13 dmbd(g) + 4.9 CO2(g) + 3.3 CO(g) + 4.3 H2(g) + 0.086 H2O(g)", "route": "One closed route along that cycle's net flows, for one unit of Ru. Others run beside it, so its net reaction needn't be the balance.", "net": {"reaction": "Ru(dmbd)(CO)3(g) + 15/2 O2(g) → Ru(s) + 9 CO2(g) + 5 H2(g)", "electronic energy, and free energy at 200, 300 and 400 °C with each gas at 1 bar, in eV": {"rev-vdW-DF2": [-29.73, -33.22, -33.8, -34.39], "r²SCAN+rVV10": [-28.99, -32.47, -33.05, -33.64], "optB88-vdW": [-29.79, -33.28, -33.86, -34.45], "RPBE": [-29.44, -32.92, -33.5, -34.09]}, "agreement": "The functionals agree on the sign at 300 °C, where they differ by up to 0.81 eV, or 2% of its mean size.", "by_other_methods": {"about": "Enthalpy at 298 K, partly from measurement. The gases and the solid's free atoms are in each method, in Gaussians, with rev-vdW-DF2's vibrations. The atoms condense by their elements' measured enthalpies of sublimation (CRC Handbook, 2000), and a compound forms from its elements in rev-vdW-DF2. It has no spin–orbit coupling, whose lowering of a heavy atom would put deposition further downhill. No rate or simulation uses it. Against the tabulated enthalpies of 12 reductions of gaseous halides and oxides by H₂, the mean absolute error was 0.46 eV (20% of the mean size) in ωB97M-V, 0.55 (23%) in ωB97M(2) and 0.35 (15%) in CCSD(T). So ωB97M-V missed our pass mark (0.5 eV and 15%). On the 26 reactions by which the slabs' methods were checked, the mean absolute error was 0.72 eV (21% of the mean size) in ωB97M-V, 0.85 (25%) in ωB97M(2) and 0.32 (9.4%) in CCSD(T). On the 3 that burn ligands, the mean absolute error was 1.68 eV (2.7% of the mean size) in ωB97M-V, 1.68 (2.7%) in ωB97M(2) and 0.32 (2.1%) in CCSD(T) (on the 1 that gave a value). No scored case had Rh or Ir.", "enthalpy_at_25_°C_eV": {"CCSD(T)": -31.5, "ωB97M-V": -31.51, "ωB97M(2)": -30.89}}}, "doses": [{"dose": "Ru(dmbd)(CO)3", "sum": "Ru(dmbd)(CO)3(g) + 7 O* → Ru(s) + 5 CO2(g) + 5 H2(g) + 2 C2*", "steps": [{"step": "Ru(dmbd)(CO)3(g) → Ru(dmbd)(CO)3*", "rev-vdW-DF2": [-4.85, 0.0, 3.7, 3.7, 3.6], "r²SCAN+rVV10": [-5.6, 0.0, 3.7, 3.7, 3.6], "optB88-vdW": [-4.67, 0.0, 3.7, 3.7, 3.6], "RPBE": [-1.89, 0.0, 3.7, 3.7, 3.6]}, {"step": "Ru(dmbd)(CO)3* → Ru(dmbd)(CO)2* + CO*", "rev-vdW-DF2": [-1.1, 0.03, 12.4, 12.3, 12.3], "r²SCAN+rVV10": [-1.21, 0.0, 13.0, 12.9, 12.8], "optB88-vdW": [-1.04, 0.09, 11.7, 11.7, 11.8], "RPBE": [-1.01, 0.25, 10.0, 10.4, 10.6], "bonds_at_the_saddle": "Ru–O 2.57 Å", "log10_prefactor": 12.6}, {"step": "Ru(dmbd)(CO)2* → Ru(dmbd)(CO)* + CO*", "note": "Its lowest proposed path had no saddle. Any further barrier is the height of a pose on that path over the lowest one.", "rev-vdW-DF2": [-0.12, 0.0, 12.9, 12.9, 12.9], "r²SCAN+rVV10": [-0.16, 0.04, 12.4, 12.5, 12.6], "optB88-vdW": [-0.01, 0.0, 12.3, 12.3, 12.4], "RPBE": [0.04, 0.04, 11.8, 11.9, 12.0], "log10_prefactor": 12.9}, {"step": "Ru(dmbd)(CO)* → Ru(dmbd)* + CO*", "rev-vdW-DF2": [-0.14, 0.27, 10.6, 11.1, 11.5], "r²SCAN+rVV10": [-0.17, 0.29, 10.4, 11.0, 11.4], "optB88-vdW": [-0.08, 0.25, 10.8, 11.3, 11.7], "RPBE": [0.06, 0.16, 11.8, 12.1, 12.4], "bonds_at_the_saddle": "Ru–C 2.84 Å", "log10_prefactor": 13.5}, {"step": "Ru(dmbd)* + O* → RuO(dmbd)*", "rev-vdW-DF2": [0.42, 0.85, 3.8, 5.4, 6.6], "r²SCAN+rVV10": [0.49, 0.95, 2.8, 4.6, 5.8], "optB88-vdW": [0.47, 0.83, 4.1, 5.6, 6.7], "RPBE": [0.51, 0.87, 3.6, 5.3, 6.4], "bonds_at_the_saddle": "Ru–O 2.44 Å", "log10_prefactor": 12.9}, {"step": "RuO(dmbd)* → RuO* + dmbd*", "rev-vdW-DF2": [-0.59, 0.28, 10.0, 10.6, 11.0], "r²SCAN+rVV10": [-0.62, 0.29, 10.0, 10.5, 10.9], "optB88-vdW": [-0.66, 0.25, 10.4, 10.9, 11.2], "RPBE": [-0.75, 0.28, 10.0, 10.6, 11.0], "bonds_at_the_saddle": "Ru–C 3.59 Å", "log10_prefactor": 13.1}, {"step": "dmbd* → CH3C(CH2)C(CH2)CH2* + H*", "rev-vdW-DF2": [-0.21, 0.55, 8.1, 8.9, 9.5], "r²SCAN+rVV10": [-0.3, 0.54, 8.2, 9.0, 9.5], "optB88-vdW": [-0.1, 0.65, 7.1, 8.0, 8.7], "RPBE": [0.02, 0.72, 6.3, 7.4, 8.2], "bonds_at_the_saddle": "C–H 1.47 Å", "log10_prefactor": 13.7}, {"step": "CH3C(CH2)C(CH2)CH2* → CH3C(CH)C(CH2)CH2* + H*", "rev-vdW-DF2": [-0.15, 0.59, 7.8, 8.7, 9.3], "r²SCAN+rVV10": [-0.16, 0.67, 7.0, 8.0, 8.8], "optB88-vdW": [-0.08, 0.63, 7.3, 8.3, 9.0], "RPBE": [-0.06, 0.72, 6.4, 7.6, 8.4], "bonds_at_the_saddle": "C–H 1.62 Å", "log10_prefactor": 13.9}, {"step": "CH3C(CH)C(CH2)CH2* → CH3C(C)C(CH2)CH2* + H*", "rev-vdW-DF2": [-0.64, 0.16, 12.6, 12.8, 12.9], "r²SCAN+rVV10": [-0.74, 0.11, 13.0, 13.1, 13.1], "optB88-vdW": [-0.61, 0.23, 11.9, 12.2, 12.3], "RPBE": [-0.49, 0.33, 10.8, 11.3, 11.6], "bonds_at_the_saddle": "C–H 1.42 Å", "log10_prefactor": 14.2}, {"step": "CH3C(C)C(CH2)CH2* → CH3C(C)C(CH)CH2* + H*", "rev-vdW-DF2": [0.21, 1.02, 3.3, 5.0, 6.2], "r²SCAN+rVV10": [0.15, 1.09, 2.6, 4.4, 5.7], "optB88-vdW": [0.42, 1.1, 2.5, 4.4, 5.7], "RPBE": [0.33, 1.04, 3.1, 4.8, 6.1], "bonds_at_the_saddle": "C–H 1.64 Å", "log10_prefactor": 14.0}, {"step": "CH3C(C)C(CH)CH2* → CH3C(C)C(C)CH2* + H*", "rev-vdW-DF2": [-0.82, 0.01, 13.0, 13.1, 13.1], "r²SCAN+rVV10": [-0.87, 0.01, 13.0, 13.1, 13.1], "optB88-vdW": [-0.86, 0.01, 13.0, 13.1, 13.1], "RPBE": [-0.84, 0.01, 13.0, 13.1, 13.1], "bonds_at_the_saddle": "C–H 1.41 Å", "log10_prefactor": 13.1}, {"step": "CH3C(C)C(C)CH2* → CH2C(C)C(C)CH2* + H*", "rev-vdW-DF2": [-0.15, 0.79, 5.8, 7.1, 7.9], "r²SCAN+rVV10": [-0.23, 0.79, 5.7, 7.0, 7.8], "optB88-vdW": [-0.09, 0.86, 5.0, 6.4, 7.3], "RPBE": [0.11, 1.03, 3.3, 4.9, 6.1], "bonds_at_the_saddle": "C–H 1.55 Å", "log10_prefactor": 14.0}, {"step": "CH2C(C)C(C)CH2* → 2 CH2CC*", "rev-vdW-DF2": [-0.51, 0.89, 4.3, 5.9, 7.0], "r²SCAN+rVV10": [-0.59, 0.98, 3.3, 5.1, 6.4], "optB88-vdW": [-0.54, 0.87, 4.5, 6.1, 7.2], "RPBE": [-0.68, 0.81, 5.1, 6.6, 7.6], "bonds_at_the_saddle": "C–C 1.98 Å", "log10_prefactor": 13.7}, {"step": "CH2CC* → CHCC* + H*", "times": "2", "rev-vdW-DF2": [0.16, 0.85, 5.6, 7.0, 8.0], "r²SCAN+rVV10": [0.1, 0.86, 5.6, 7.0, 8.0], "optB88-vdW": [0.21, 0.94, 4.7, 6.3, 7.4], "RPBE": [0.24, 0.93, 4.9, 6.4, 7.5], "bonds_at_the_saddle": "C–H 1.56 Å", "log10_prefactor": 14.5}, {"step": "CHCC* → C2* + CH*", "times": "2", "rev-vdW-DF2": [-0.59, 1.07, 2.0, 3.9, 5.2], "r²SCAN+rVV10": [-0.72, 1.1, 1.6, 3.6, 5.0], "optB88-vdW": [-0.48, 1.13, 1.3, 3.3, 4.8], "RPBE": [-0.44, 1.18, 0.7, 2.9, 4.4], "bonds_at_the_saddle": "C–C 2.01 Å", "log10_prefactor": 13.3}, {"step": "RuO* → Ru(s) + O*, as at a kink, with no saddle by assumption", "reaction_energy_eV": {"rev-vdW-DF2": -0.44, "r²SCAN+rVV10": -0.44, "optB88-vdW": -0.43, "RPBE": -0.41}}, {"step": "CH* → C* + H*", "times": "2", "rev-vdW-DF2": [-0.01, 0.87, 5.1, 6.5, 7.5], "r²SCAN+rVV10": [-0.07, 0.88, 5.0, 6.5, 7.5], "optB88-vdW": [0.03, 0.93, 4.4, 6.0, 7.1], "RPBE": [0.01, 0.92, 4.6, 6.1, 7.2], "bonds_at_the_saddle": "C–H 1.57 Å", "log10_prefactor": 14.2}, {"step": "C* + O* → CO*", "times": "2", "rev-vdW-DF2": [0.33, 1.22, -0.2, 2.0, 3.6], "r²SCAN+rVV10": [0.4, 1.34, -1.5, 1.0, 2.7], "optB88-vdW": [0.28, 1.19, 0.2, 2.4, 3.9], "RPBE": [0.35, 1.28, -0.9, 1.5, 3.2], "bonds_at_the_saddle": "C–O 1.93 Å", "log10_prefactor": 12.8}, {"step": "CO* + O* → CO2*", "times": "5", "rev-vdW-DF2": [0.99, 1.53, -3.2, -0.3, 1.6], "r²SCAN+rVV10": [1.0, 1.62, -4.2, -1.2, 0.9], "optB88-vdW": [0.97, 1.52, -3.1, -0.3, 1.7], "RPBE": [0.99, 1.55, -3.4, -0.5, 1.5], "bonds_at_the_saddle": "O–C 1.83 Å", "log10_prefactor": 13.1}, {"step": "CO2* → CO2(g)", "times": "5", "rev-vdW-DF2": [1.19, 1.19, 3.8, 6.0, 7.5], "r²SCAN+rVV10": [1.48, 1.48, 0.7, 3.4, 5.3], "optB88-vdW": [1.13, 1.13, 4.4, 6.5, 7.9], "RPBE": [0.19, 0.19, 13.0, 13.1, 13.1], "log10_prefactor": 16.4}, {"step": "2 H* → H2*, with no saddle by assumption", "times": "5", "note": "Many starts of H2* fell apart as they relaxed on the learned potential PET-MAD, so the simulation lets it split and rejoin with no saddle, beside any path that has one. DFT didn't test that.", "reaction_energy_eV": {"rev-vdW-DF2": 0.68, "r²SCAN+rVV10": 0.75, "optB88-vdW": 0.67, "RPBE": 0.64}}, {"step": "H2* → H2(g)", "times": "5", "rev-vdW-DF2": [0.61, 0.61, 7.9, 9.0, 9.7], "r²SCAN+rVV10": [0.76, 0.76, 6.3, 7.6, 8.5], "optB88-vdW": [0.55, 0.55, 8.5, 9.5, 10.1], "RPBE": [0.41, 0.41, 10.0, 10.7, 11.1], "log10_prefactor": 14.3}]}, {"dose": "O2", "sum": "15/2 O2(g) + 2 C2* → 4 CO2(g) + 7 O*", "steps": [{"step": "O2(g) → O2*", "times": "15/2", "rev-vdW-DF2": [-2.83, 0.0, 5.2, 5.1, 5.1], "r²SCAN+rVV10": [-2.8, 0.0, 5.2, 5.1, 5.1], "optB88-vdW": [-2.86, 0.0, 5.2, 5.1, 5.1], "RPBE": [-2.23, 0.0, 5.2, 5.1, 5.1]}, {"step": "O2* → 2 O*, with no saddle by assumption", "times": "15/2", "note": "Many starts of O2* fell apart as they relaxed on the learned potential PET-MAD, so the simulation lets it split and rejoin with no saddle, beside any path that has one. DFT didn't test that.", "reaction_energy_eV": {"rev-vdW-DF2": -3.57, "r²SCAN+rVV10": -3.83, "optB88-vdW": -3.57, "RPBE": -3.41}}, {"step": "C2* + O* → CCO*", "times": "2", "rev-vdW-DF2": [0.94, 2.08, -9.1, -5.3, -2.5], "r²SCAN+rVV10": [1.05, 2.27, -11.1, -6.9, -3.9], "optB88-vdW": [0.93, 2.06, -9.0, -5.1, -2.4], "RPBE": [0.85, 2.01, -8.4, -4.7, -2.0], "bonds_at_the_saddle": "C–O 1.93 Å", "log10_prefactor": 13.0}, {"step": "CCO* → CO* + C*", "times": "2", "rev-vdW-DF2": [-0.47, 0.57, 8.2, 9.2, 9.9], "r²SCAN+rVV10": [-0.55, 0.64, 7.4, 8.6, 9.4], "optB88-vdW": [-0.4, 0.54, 8.5, 9.5, 10.2], "RPBE": [-0.33, 0.44, 9.6, 10.4, 10.9], "bonds_at_the_saddle": "C–C 1.89 Å", "log10_prefactor": 14.2}, {"step": "C* + O* → CO*", "times": "2", "values": "as above"}, {"step": "CO* + O* → CO2*", "times": "4", "values": "as above"}, {"step": "CO2* → CO2(g)", "times": "4", "values": "as above"}]}]}, "competing_reactions": {"fastest_steps_of_each_reactant_and_ligand": {"Ru(dmbd)(CO)3*": [{"step": "Ru(dmbd)(CO)3* → Ru(dmbd)(CO)2* + CO*", "values": "as above"}, {"step": "Ru(dmbd)(CO)3* → Ru(CH3C(CH2)C(CH2)CH2)(CO)3* + H*", "rev-vdW-DF2": [-0.22, 0.42, 9.3, 9.9, 10.3], "r²SCAN+rVV10": [-0.27, 0.39, 9.6, 10.1, 10.4], "optB88-vdW": [-0.06, 0.55, 7.9, 8.7, 9.2], "RPBE": [0.19, 0.64, 6.9, 7.9, 8.6], "bonds_at_the_saddle": "C–H 1.47 Å", "log10_prefactor": 13.5}, {"step": "Ru(dmbd)(CO)3* → Ru(CH3C(CH)C(CH2)CH3)(CO)3* + H*", "rev-vdW-DF2": [-0.71, 0.59, 8.2, 9.1, 9.8], "r²SCAN+rVV10": [-0.71, 0.62, 8.0, 8.9, 9.6], "optB88-vdW": [-0.64, 0.63, 7.9, 8.8, 9.5], "RPBE": [-0.88, 0.6, 8.2, 9.1, 9.7], "bonds_at_the_saddle": "C–H 1.69 Å", "log10_prefactor": 14.4}, {"step": "Ru(dmbd)(CO)3* → Ru(dmbd)(CO)3(g)", "rev-vdW-DF2": [4.85, 4.85, -32.1, -23.0, -16.7], "r²SCAN+rVV10": [5.6, 5.6, -40.0, -29.6, -22.3], "optB88-vdW": [4.67, 4.67, -30.2, -21.5, -15.4], "RPBE": [1.89, 1.89, -0.5, 3.0, 5.5], "log10_prefactor": 19.6}], "O2*": [{"step": "O2* → 2 O*", "rev-vdW-DF2": [-3.57, 0.0, 13.0, 13.0, 13.0], "r²SCAN+rVV10": [-3.83, 0.02, 12.8, 12.9, 12.9], "optB88-vdW": [-3.57, 0.0, 13.0, 13.1, 13.1], "RPBE": [-3.41, 0.0, 13.0, 13.1, 13.1], "bonds_at_the_saddle": "O–O 1.51 Å", "log10_prefactor": 13.1}, {"step": "O2* → O2(g)", "rev-vdW-DF2": [2.83, 2.83, -13.4, -8.3, -4.7], "r²SCAN+rVV10": [2.8, 2.8, -13.1, -8.0, -4.4], "optB88-vdW": [2.86, 2.86, -13.8, -8.6, -4.9], "RPBE": [2.23, 2.23, -7.0, -3.0, -0.2], "log10_prefactor": 16.6}], "dmbd*": [{"step": "dmbd* → CH3C(CH2)C(CH2)CH2* + H*", "values": "as above"}, {"step": "dmbd* → CH3C(CH)C(CH2)CH3* + H*", "rev-vdW-DF2": [0.17, 0.86, 5.5, 6.8, 7.8], "r²SCAN+rVV10": [0.1, 0.91, 4.9, 6.4, 7.4], "optB88-vdW": [0.36, 0.9, 5.0, 6.4, 7.5], "RPBE": [0.52, 0.88, 5.3, 6.7, 7.7], "bonds_at_the_saddle": "C–H 1.75 Å", "log10_prefactor": 14.4}, {"step": "dmbd* + O* → CH3C(CH)C(CH2)CH3* + OH*", "rev-vdW-DF2": [0.56, 1.76, -4.1, -1.2, 0.8], "r²SCAN+rVV10": [0.53, 1.86, -5.2, -2.1, 0.0], "optB88-vdW": [0.73, 1.95, -6.1, -2.9, -0.6], "RPBE": [0.86, 2.14, -8.2, -4.6, -2.1], "bonds_at_the_saddle": "C–H 1.43 Å, H–O 1.23 Å", "log10_prefactor": 14.2}, {"step": "dmbd* → dmbd(g)", "rev-vdW-DF2": [3.17, 3.17, -15.5, -9.7, -5.7], "r²SCAN+rVV10": [3.59, 3.59, -20.0, -13.4, -8.8], "optB88-vdW": [3.1, 3.1, -14.8, -9.1, -5.1], "RPBE": [1.66, 1.66, 0.5, 3.5, 5.6], "log10_prefactor": 18.2}], "CO*": [{"step": "CO* → C* + O*", "rev-vdW-DF2": [-0.33, 0.89, 3.5, 5.1, 6.2], "r²SCAN+rVV10": [-0.4, 0.94, 3.0, 4.7, 5.9], "optB88-vdW": [-0.28, 0.9, 3.3, 5.0, 6.1], "RPBE": [-0.35, 0.93, 3.1, 4.8, 6.0], "bonds_at_the_saddle": "C–O 1.93 Å", "log10_prefactor": 13.0}, {"step": "CO* → CO(g)", "rev-vdW-DF2": [2.17, 2.17, -6.0, -2.1, 0.7], "r²SCAN+rVV10": [2.4, 2.4, -8.5, -4.1, -1.1], "optB88-vdW": [2.03, 2.03, -4.6, -0.9, 1.7], "RPBE": [1.42, 1.42, 2.0, 4.5, 6.3], "log10_prefactor": 17.0}]}, "the_precursor_alone": {"about": "One dose and purge of the precursor on the clean face at 400 °C, in rev-vdW-DF2's simulation.", "gases_given_off_less_taken_up_per_nm2": {"H2(g)": 15, "CO(g)": 9.8, "Ru(dmbd)(CO)3(g)": -3.3, "dmbd(g)": 0.33, "CO2(g)": 0.026}, "left_on_each_nm2": {"C2*": 8.9}, "one_of_its_routes": "Ru(dmbd)(CO)3(g) → Ru(s) + 3 CO(g) + 5 H2(g) + 3 C2*", "steps": [{"step": "Ru(dmbd)(CO)3(g) → Ru(dmbd)(CO)3*", "values": "as above"}, {"step": "Ru(dmbd)(CO)3* → Ru(dmbd)(CO)2* + CO*", "values": "as above"}, {"step": "Ru(dmbd)(CO)2* → Ru(dmbd)(CO)* + CO*", "values": "as above"}, {"step": "Ru(dmbd)(CO)* → Ru(dmbd)* + CO*", "values": "as above"}, {"step": "Ru(dmbd)* → Ru(CH3C(CH2)C(CH2)CH2)* + H*", "rev-vdW-DF2": [-0.6, 0.38, 10.0, 10.5, 10.9], "r²SCAN+rVV10": [-0.65, 0.41, 9.7, 10.3, 10.7], "optB88-vdW": [-0.56, 0.49, 8.9, 9.6, 10.1], "RPBE": [-0.5, 0.44, 9.4, 10.0, 10.5], "bonds_at_the_saddle": "C–H 1.57 Å", "log10_prefactor": 13.9}, {"step": "Ru(CH3C(CH2)C(CH2)CH2)* → Ru* + CH3C(CH2)C(CH2)CH2*", "rev-vdW-DF2": [0.2, 0.78, 5.5, 6.9, 7.9], "r²SCAN+rVV10": [0.2, 0.82, 5.1, 6.6, 7.6], "optB88-vdW": [0.23, 0.85, 4.8, 6.3, 7.4], "RPBE": [0.23, 0.9, 4.3, 5.9, 7.0], "bonds_at_the_saddle": "Ru–C 3.06 Å", "log10_prefactor": 13.8}, {"step": "CH3C(CH2)C(CH2)CH2* → CH3C(CH)C(CH2)CH2* + H*", "values": "as above"}, {"step": "CH3C(CH)C(CH2)CH2* → CH3C(C)C(CH2)CH2* + H*", "values": "as above"}, {"step": "CH3C(C)C(CH2)CH2* → CH3C(C)C(CH)CH2* + H*", "values": "as above"}, {"step": "CH3C(C)C(CH)CH2* → CH3C(C)C(C)CH2* + H*", "values": "as above"}, {"step": "CH3C(C)C(C)CH2* → CH2C(C)C(C)CH2* + H*", "values": "as above"}, {"step": "CH2C(C)C(C)CH2* → 2 CH2CC*", "values": "as above"}, {"step": "CH2CC* → CHCC* + H*", "times": "2", "values": "as above"}, {"step": "CHCC* → C2* + CH*", "times": "2", "values": "as above"}, {"step": "CO* → CO(g)", "times": "3", "values": "as above"}, {"step": "CH* → C* + H*", "times": "2", "values": "as above"}, {"step": "2 C* → C2*", "rev-vdW-DF2": [-0.15, 1.61, -4.4, -1.4, 0.7], "r²SCAN+rVV10": [-0.09, 1.7, -5.4, -2.3, 0.0], "optB88-vdW": [-0.25, 1.46, -2.9, -0.1, 1.8], "RPBE": [-0.17, 1.54, -3.7, -0.8, 1.2], "bonds_at_the_saddle": "C–C 2.25 Å", "log10_prefactor": 12.7}, {"step": "2 H* → H2*, with no saddle by assumption", "times": "5", "values": "as above"}, {"step": "H2* → H2(g)", "times": "5", "values": "as above"}, {"step": "Ru* → Ru(s)", "reaction_energy_eV": {"rev-vdW-DF2": -0.42, "r²SCAN+rVV10": -0.42, "optB88-vdW": -0.39, "RPBE": -0.36}}]}, "by_thermodynamics": {"about": "Each reactant's most favourable overall reaction by itself or with the film, whatever its rate, among the calculated solids and this network's gases, by rev-vdW-DF2's free energy at 300 °C.", "Ru(dmbd)(CO)3": {"reaction": "Ru(dmbd)(CO)3(g) → Ru(s) + 5 C(s) + 3/2 CO2(g) + 5/2 CH4(g)", "electronic energy, and free energy at 200, 300 and 400 °C with each gas at 1 bar, in eV": {"rev-vdW-DF2": [-3.3, -4.96, -5.27, -5.58], "r²SCAN+rVV10": [-3.36, -5.02, -5.33, -5.63], "optB88-vdW": [-3.24, -4.9, -5.21, -5.51], "RPBE": [-2.76, -4.42, -4.73, -5.03]}, "agreement": "The functionals agree on the sign at 300 °C, where they differ by up to 0.60 eV, or 12% of its mean size."}, "O2": {"reaction": "Ru(s) + O2(g) → RuO2(s)", "electronic energy, and free energy at 200, 300 and 400 °C with each gas at 1 bar, in eV": {"rev-vdW-DF2": [-3.52, -2.56, -2.37, -2.18], "r²SCAN+rVV10": [-3.73, -2.77, -2.58, -2.4], "optB88-vdW": [-3.79, -2.83, -2.64, -2.45], "RPBE": [-2.5, -1.54, -1.35, -1.16]}, "agreement": "The functionals agree on the sign at 300 °C, where they differ by up to 1.29 eV, or 58% of its mean size."}}, "decomposition_in_the_gas": {"method": "Single points in Gaussian bases in our DFT code, on PBE0-D3(BJ) structures, for the single steps that a search with the learned potential OrbMol-v2 found likeliest. Saddles have transition-state theory's rates, and bonds that break without one a ceiling, from rejoining at every collision. The rates are for 10 Pa of the vapour in 100 Pa of N2, and are forward ones alone, so less is lost where the products rejoin. Surfaces, chains and routes of several steps aren't counted, and can be far faster. Against 5 measured rates of silanes' and aluminium alkyls' eliminations at high pressure, the rates were off by a mean factor of 18.1 in ωB97M-V, 19.8 in PBE0-D3(BJ) and 86.0 in r²SCAN-D4. As free-energy barriers, in ωB97M-V, 8 differences between them of over 0.2 eV (0.68 on average) were 29% off, and 100% had the right sign. So ωB97M-V missed our pass mark (tenfold, with differences under 50% off and 85% right in sign). No transition metal's rate was checked, nor the slowing at low pressure. These rates aren't in the simulation.", "Ru(dmbd)(CO)3": {"fastest_at_400_°C": "Ru(dmbd)(CO)3 → Ru(dmbd)(CO)2 + CO", "log10 of a ceiling on the calculated channels' forward rate per second at 200, 300 and 400 °C": {"ωB97M-V": [0.7, 3.8, 5.8], "PBE0-D3(BJ)": [-1.4, 2.1, 4.5], "r²SCAN-D4": [-1.9, 1.7, 4.2], "ωB97M(2)": [-1.0, 2.4, 4.8], "CCSD(T)": [0.2, 3.4, 5.5]}}, "O2": {"fastest_at_400_°C": "O2 → 2 O", "log10 of a ceiling on the calculated channels' forward rate per second at 200, 300 and 400 °C": {"ωB97M-V": [-48.3, -38.7, -32.0], "PBE0-D3(BJ)": [-49.1, -39.4, -32.5], "r²SCAN-D4": [-51.4, -41.2, -34.1], "ωB97M(2)": [-47.9, -38.4, -31.7], "CCSD(T)": [-45.8, -36.6, -30.2]}}}}, "simulated_growth": {"about": "Simulated every 25 °C. Growth is the metal's atoms a nm² in the last cycle, and counts from 0.15. It's unlimited, as in chemical vapour deposition, if it's over 30 or if a dose of the precursor by itself still deposits over a quarter as much after 200 to 1,900 s of it, on the shared steps, which lack any traps or routes that this cycle's add. That deposit may then still be changing, by tenfold or more. What one reactant deposits otherwise is named at about that share, and etching is a net loss of the metal. Such rates assume an endless supply of gas. Self-limited growth needn't be saturated, since the cycle may clear the residues that stop a reactant by itself. A window is where growth is self-limited, the metal's share of the deposit is within 9 at.% of the film's, the precursor doesn't go on depositing with its residues, and no foreign solid is named. One is named only if it's favoured at the end of every dose (in unlimited growth, of the precursor's), among the elements and the incomplete set of compounds, nearly all binary, that were calculated. The face also has to hold over one atom a nm² of each of its foreign elements, even if only in whole ligands, so a solid may be favoured within a window too. Of several, the one that gains most for each of its atoms is named, though another may be more stable. Where the cycles swing, and no solid passes that test in all of them, one that passes it in over half of them is named. All four functionals put every checked deposition from a halide, a carbonyl or RuO4 too far uphill, by about half of its enthalpy's mean size, so a lack of growth, or etching, may be false even where they agree.", "doubt": "In the model all sites are alike, and each fragment and top has the best place that was found, so on this face every site can act as the step's edge, and the terraces have no paths of their own. As the precursor lands, a ligand already lets go of much of its hold on the metal, so its binding includes that, and its first barriers aren't those of the whole molecule. Whether a search finds such a form is partly chance, and can make similar precursors' binding differ by over 2 eV. The precursor's carbon has no sink in the model's main runs, so any that stays shuts the face, and limits the growth by assumption. A lack of deposition by the precursor alone, or a window's upper end, is therefore no sign that it's stable. In the other limit, if its carbon can also become graphite with no barrier, which may be too easy, the precursor alone first goes on depositing at 200 °C in rev-vdW-DF2. Only bare C atoms and chains become graphite, so any other fragments can jam the face, and delay that by over 100 K. RuO2 or RuO3 leaves as fast as its vapour pressure in the model allows at 550 to 650 °C in rev-vdW-DF2; 600 to 650 °C in r²SCAN+rVV10; 525 to 650 °C in optB88-vdW; 400 to 575 °C in RPBE. That rate is an upper bound, and the pressure can be several powers of ten off, so any etching, onset or end of growth there is unsure. Growth counts as self-limited at 275 °C in RPBE, though it's unlimited at a lower temperature. Only thresholds tell the two apart, so it may still rise in step with the dose. At 175 °C in rev-vdW-DF2; 200 °C in r²SCAN+rVV10; 175 °C in optB88-vdW the cycles don't settle, but swing, and their mean is given. Such swings need the model's uniform layer, and may not be real. Up to 400 °C the film is etched as RuO4 in only some functionals (300 to 400 °C in RPBE), so that may be their error. Near or below the simulated amounts of O*, DFT's layers rebuild the face or react, so their saturation is unsure, and a real face may go on reacting. Whether rev-vdW-DF2 has a window rests on which adsorbates are assumed to crowd each other.", "rev-vdW-DF2": {"outcomes": {"50 to 75 °C": "no growth of Ru, with solid RuO2 favoured", "100 °C": "self-limited growth", "125 to 150 °C": "no growth of Ru, with solid RuO2 favoured", "175 °C": "self-limited growth, with solid RuO2 favoured", "200 to 475 °C": "self-limited growth", "500 to 650 °C": "etching"}, "°C": [100, 150, 200, 250, 300, 350, 400], "Ru in a cycle": [2.5, 0.0057, 7.7, 3.9, 4.9, 4.5, 4.4], "Ru from the precursor alone, with no sink for its carbon": [0, 0, 0, 0, 0, 0, 0], "Ru from the precursor alone, if its residues can form solids, and its carbon graphite, with no barrier": [0, 0, 1.8, 4.0, 19, 190, 1700], "where_the_layer_swings_from_cycle_to_cycle_so_that_the_last_ones'_mean_is_given": "175 °C", "C left in broken ligands by its first dose": [18, 18, 18, 18, 18, 18, 18], "at_75_°C_where_the_cycles_give_no_growth": {"left_on_each_nm2": {"O*": 18, "CHCC*": 4.5, "RuO(dmbd)*": 0.43}, "most_limiting_step": "None was found within a few cycles, but making CHCC* → C2* + CH* ten times faster both ways helps later. Over the last 20 of 200 more cycles the mean growth is 6.4e-06 with that haste, and 1.1e-06 without. No other step was followed so long."}}, "r²SCAN+rVV10": {"outcomes": {"50 to 175 °C": "no growth of Ru, with solid RuO2 favoured", "200 °C": "self-limited growth, with solid RuO2 favoured", "225 to 500 °C": "self-limited growth", "525 °C": "no growth of Ru", "550 to 650 °C": "etching"}, "°C": [100, 150, 200, 250, 300, 350, 400], "Ru in a cycle": [0, 0, 2.1, 5.0, 4.1, 4.3, 4.2], "Ru from the precursor alone, with no sink for its carbon": [0, 0, 0, 0, 0, 0, 0], "Ru from the precursor alone, if its residues can form solids, and its carbon graphite, with no barrier": [0, 0, 0.012, 4.7, 7.0, 30, 240], "where_the_layer_swings_from_cycle_to_cycle_so_that_the_last_ones'_mean_is_given": "200 °C", "C left in broken ligands by its first dose": [9.9, 18, 18, 18, 18, 18, 18], "at_175_°C_where_the_cycles_give_no_growth": {"left_on_each_nm2": {"O*": 17, "CHCC*": 5.8}}}, "optB88-vdW": {"outcomes": {"50 to 100 °C": "no growth of Ru, with solid RuO2 favoured", "125 °C": "self-limited growth", "150 °C": "no growth of Ru, with solid RuO2 favoured", "175 °C": "self-limited growth, with solid RuO2 favoured", "200 to 500 °C": "self-limited growth", "525 to 650 °C": "etching"}, "°C": [100, 150, 200, 250, 300, 350, 400], "Ru in a cycle": [0, 0, 9.0, 9.9, 17, 10, 5.5], "Ru from the precursor alone, with no sink for its carbon": [0, 0, 0, 0, 0, 0, 0], "Ru from the precursor alone, if its residues can form solids, and its carbon graphite, with no barrier": [0, 0, 2.0, 4.2, 17, 170, 1500], "where_the_layer_swings_from_cycle_to_cycle_so_that_the_last_ones'_mean_is_given": "175 °C", "C left in broken ligands by its first dose": [11, 18, 17, 17, 18, 18, 18], "at_100_°C_where_the_cycles_give_no_growth": {"left_on_each_nm2": {"O*": 18, "CHCC*": 3.5, "RuO(dmbd)*": 0.73}, "most_limiting_step": "CHCC* → C2* + CH*, in the dose and purge of O2. Its barrier on the bare face is 1.13 eV. Made ten times faster both ways, it raises the growth a few cycles later from 5.6e-06 to 9.4e-06, the most of 23 tried that pile up no residue. Over the last 20 of 200 more cycles the mean growth is 5.5e-05 with that haste, and 5.2e-06 without."}}, "RPBE": {"outcomes": {"50 to 100 °C": "no growth of Ru, with solid RuO2 favoured", "125 to 250 °C": "unlimited growth", "275 °C": "self-limited growth", "300 to 650 °C": "etching"}, "°C": [100, 150, 200, 250, 300, 350, 400], "Ru in a cycle": [0, 280, 160, 78, -170, -2900, -22000], "Ru from the precursor alone, with no sink for its carbon": [0, 0, 0, 0, 0, 0, 0], "Ru from the precursor alone, if its residues can form solids, and its carbon graphite, with no barrier": [0, 0, 3.1, 7.4, 66, 980, 3900], "earlier_cycles_that_did_grow_where_the_last_doesn't,_if_ten_or_more": {"75 °C": 15}, "C left in broken ligands by its first dose": [14, 17, 17, 17, 17, 16, 13], "at_100_°C_where_the_cycles_give_no_growth": {"left_on_each_nm2": {"O*": 13, "CHCC*": 4.4, "RuO(dmbd)*": 0.43}}}, "rev-vdW-DF2, if every adsorbate crowds every other": {"50 to 100 °C": "no growth of Ru, with solid RuO2 favoured", "125 to 150 °C": "no growth of Ru, with solid C favoured", "175 to 400 °C": "no growth of Ru, with solid RuO2 favoured", "425 to 450 °C": "etching, with solid RuO2 favoured", "475 to 650 °C": "etching"}}, "one_simulated_cycle": {"about": "Cycle 3 of rev-vdW-DF2's simulation at 300 °C, on each nm². Only the largest amounts are given.", "doses": [{"dose": "Ru(dmbd)(CO)3", "gases_given_off_less_taken_up": {"H2(g)": 21, "CO(g)": 16, "CO2(g)": 6.5, "Ru(dmbd)(CO)3(g)": -4.9, "dmbd(g)": 0.64, "H2O(g)": 0.42}, "left_after_its_purge": {"C2*": 8.8, "O*": 0.24}}, {"dose": "O2", "gases_given_off_less_taken_up": {"O2(g)": -25, "CO2(g)": 18}, "left_after_its_purge": {"O*": 15}}]}, "simulated_window_up_to_400_°C": {"rev-vdW-DF2": "100 and 200 to 400 °C", "r²SCAN+rVV10": "225 to 400 °C", "optB88-vdW": "125 and 200 to 400 °C", "RPBE": "275 °C", "agreement": "All have one, and share 275 °C.", "rev-vdW-DF2, if every adsorbate crowds every other": "none", "what the precursor's own deposition leaves of each window if its carbon can also become graphite with no barrier": {"rev-vdW-DF2": "100 and 200 °C", "r²SCAN+rVV10": "225 °C", "optB88-vdW": "125 and 200 °C", "RPBE": "none"}, "caveat": "Within rev-vdW-DF2's window, a long dose of the precursor by itself favours solid C. It might go on decomposing on that solid, which the model can't show, so a real window may end far lower.", "solids_within_a_cycle": "At 300 °C rev-vdW-DF2 favours solid C after Ru(dmbd)(CO)3, by 0.77 eV an atom; and RuO2 after O2, by 0.68 eV an atom. The model keeps such atoms on top, for another dose to remove, so a real film may be less pure, or that solid.", "self-limited growth, without the window's other conditions": {"rev-vdW-DF2": "100 and 175 to 400 °C", "r²SCAN+rVV10": "200 to 400 °C", "optB88-vdW": "125 and 175 to 400 °C", "RPBE": "275 °C"}}}